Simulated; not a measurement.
{"what": "The least recoil energy that knocks GeH off a surface, as in sputtering and in the ion step of plasma atomic layer etching", "surface": "Ge(100)-(2×1), with one H on each dimer atom", "kick": "It's given to the group GeH, led by its Ge, 25° from the outward normal, towards one azimuth that was drawn at random from those with no atom straight ahead.", "series": "Other records change the material, its ending, the modifier, its coverage, the kicked atoms or the angle.", "method": "Born–Oppenheimer molecular dynamics in plane-wave PAW DFT, with r²SCAN in VASP, a cutoff of 400 eV and no dipole correction. It has a shifted 2×2 mesh, Gaussian smearing of 0.08 eV, whose free energy it follows, and the PAW files Ge and H.", "search": "The kicked atoms are given one common velocity, and the rest start still, at 0 K. Velocity Verlet moves them on VASP's forces, with no thermostat and a time step that keeps each move under about 0.1 Å. As bonds stretch, the electrons are solved again from spin-polarised starts, and a lower state is taken. A trial near the threshold then goes back to about where that state became the lower. The energy that it still gains is added to the outward motion of the kicked atoms and their ligands. A trial ends once the leading atom has turned back, or has come clear, with whatever it carries, by 2.5 Å more than the covalent radii's sum and at least 4 Å, or by 0.8 Å less once it's over the whole slab and pulled by under 0.2 eV/Å. One that does neither in 1.6 ps or 700 steps, or that nears the slab's next image, counts as not leaving. One that is clear counts as leaving if it has energy to spare. That is its kinetic energy along the normal, less the binding that remains and the numerical drift of the total energy, of which a hot molecule, or one with atoms that weren't kicked, is charged only its rise's share. The binding comes from the slab and the fragment calculated apart, each neutral and as it stands. Kicks are tried until one that takes it off and one that doesn't lie within 6%. That assumes that a stronger kick never does less, which can fail where the atom runs into others or can take them with it. Where that seemed likely, a weaker kick was tried too.", "limits": "This is one site and one direction, and counts only the first flight. What leaves is taken to be neutral, and the electrons stay in their lowest state that was found. Their total spin is free to change, which a real flight may be too quick for, and would then cost more. There are no vibrations, which would spread the threshold, and no spin–orbit coupling, which would lower it for a heavy open-shell atom. It isn't the ion energy at which sputtering begins, since an ion passes on only part of its energy, and that has to be turned outwards.", "check_against_measurements": "Three thresholds in r²SCAN were checked against electron-beam damage. A threshold's largest part is the energy to free an atom, which was checked by 24 elements' cohesive energies, without zero-point or spin–orbit terms. In r²SCAN those are a mean of 0.36 eV (6%) off, and the differences between elements 0.51 eV (25%), of which 94% have the right sign. The three thresholds meet the marks that were set beforehand, but those differences miss theirs, of 20%, so a comparison between elemental solids is rough. Ge's own cohesive energy is 3.89 eV, 0.8% over its sublimation enthalpy at 298 K (CODATA, 1989). Its bonds to other elements weren't checked.", "slab": "Ge₅₆H₂₄, over 128 Å². The slab was cut from the bulk crystal, with 7 atomic layers and an H-capped back. The lowest 2 layers and their H are held. Its lattice is r²SCAN+rVV10's, from our DFT code. Its free atoms were relaxed in r²SCAN in VASP, to a largest force of 0.04 eV/Å.", "threshold_in_r²SCAN": {"eV": 7.4, "between_eV": [7.301, 7.703], "found": "where the spare energy vanishes, by interpolation", "the_Ge_leaves_just_above_it_as": "GeH", "ratio_to_the_frozen_removal_energy": 1.27}, "the_kicked_atoms": {"about": "In r²SCAN, before the kick. Bonds are judged by distance, up to 1.25 times the covalent radii's sum, but none is counted between a compound's cations, and only one for an H on a non-metal. Bader's charges scatter by about 0.1 e between like atoms, and divide a bond between the host's own atoms unreliably.", "kicked_mass_Da": 73.6, "depth_of_the_Ge_under_the_highest_atom_Å": 1.45, "bonds_to_the_rest_Å": {"Ge–Ge": [2.45, 2.45, 2.5]}, "bonds_within_the_group_Å": {"Ge–H": [1.55]}, "Bader_charges_e": {"the_kicked_Ge": 0.28, "the_whole_group": 0.0, "mean_of_the_atoms_that_hold_it": {"Ge": 0.09}}, "the_slab's_gap_on_these_k_points_eV": 1.39}, "frozen_removal_energy": {"about": "The energy to take the kicked atoms far away with every atom frozen, theirs and the slab's, as single points on the r²SCAN structure. The slab and the free atoms are each neutral, and each the lowest that a few starting spins led to. The other methods start from r²SCAN's electronic states, and only rVV10 has long-range dispersion. Nothing relaxes, so it's more than a desorption energy.", "eV": {"r²SCAN": 5.84, "r²SCAN+rVV10": 6.01, "PBEsol": 5.84, "RPBE": 4.89, "HSE06": 5.93}, "the_methods": "agree that it costs energy", "spread_eV": 1.12, "spread_%_of_r²SCAN's": 19.1, "moments_in_r²SCAN_μB": {"free GeH": 1, "the slab that is left": 1.0}}, "trials_in_r²SCAN": [{"kick_eV": 7.301, "outcome": "GeH comes clear, but would fall back", "after_fs": 220, "steps_calculated": 191, "highest_rise_of_the_group's_centre_Å": 3.15, "kinetic_energy_along_the_normal_eV": 0.05, "binding_that_remains_eV": 0.2, "spare_eV": -0.15, "gained_by_changes_of_spin_state_eV": 0.03, "drift_of_the_total_energy_%_of_the_kick": -0.1}, {"kick_eV": 7.703, "outcome": "GeH leaves", "after_fs": 146, "steps_calculated": 120, "highest_rise_of_the_group's_centre_Å": 3.16, "kinetic_energy_along_the_normal_eV": 0.62, "binding_that_remains_eV": 0.16, "spare_eV": 0.44, "gained_by_changes_of_spin_state_eV": 0.04, "drift_of_the_total_energy_%_of_the_kick": 0.2}, {"kick_eV": 9.358, "outcome": "GeH leaves", "after_fs": 128, "steps_calculated": 111, "highest_rise_of_the_group's_centre_Å": 3.74, "kinetic_energy_along_the_normal_eV": 2.04, "binding_that_remains_eV": 0.08, "spare_eV": 1.95, "gained_by_changes_of_spin_state_eV": 0.02, "drift_of_the_total_energy_%_of_the_kick": 0.2}], "the_slowest_flight_that_left": {"about": "In r²SCAN, after the kick of 7.703 eV. The rise, the kinetic energy and the pull are along the normal, for the centre of mass of the kicked atoms with any ligands that hung on them, less any that have broken away. Their moment is that within the PAW spheres, which hold only part of it.", "columns": ["fs", "rise_Å", "kinetic_energy_eV", "the_cell's_potential_energy_eV", "pull_back_eV_per_Å", "moment_μB"], "rows": [[13.2, 0.52, 5.45, 1.03, 3.03, 0.0], [28.33, 1.04, 3.59, 3.1, 3.8, 0.0], [45.68, 1.51, 2.19, 4.58, 2.03, 0.08], [69.37, 2.02, 1.38, 4.85, 1.49, 0.16], [99.1, 2.51, 0.87, 5.92, 0.49, 0.34], [134.16, 3.01, 0.66, 6.03, 0.38, 0.32]], "hardest_pull_eV_per_Å": 3.81, "at_a_rise_of_Å": 0.98, "as_GeH_comes_clear": {"angle_from_the_normal_deg": 34, "kinetic_energy_of_its_sideways_motion_eV": 0.27, "kinetic_energy_of_its_rotation_and_vibration_eV": 0.4, "kinetic_energy_of_the_slab_eV": 0.31, "largest_move_of_an_atom_of_the_slab_Å": 0.45}}, "tests_of_the_method": {"The frozen removal energy in r²SCAN on a Γ-centred 3×3 mesh": {"eV": 5.85, "difference_eV": 0.0, "difference_%": 0.1}}, "structure": {"about": "In Å, with atoms counted from 0.", "cell": [[11.313, 0.0, 0.0], [0.0, 11.313, 0.0], [0.0, 0.0, 24.7]], "symbols": ["Ge", "Ge", "Ge", "Ge", "Ge", "Ge", "Ge", "Ge", "Ge", "Ge", "Ge", "Ge", "Ge", "Ge", "Ge", "Ge", "Ge", "Ge", "Ge", "Ge", "Ge", "Ge", "Ge", "Ge", "Ge", "Ge", "Ge", "Ge", "Ge", "Ge", "Ge", "Ge", "Ge", "Ge", "Ge", "Ge", "Ge", "Ge", "Ge", "Ge", "Ge", "Ge", "Ge", "Ge", "Ge", "Ge", "Ge", "Ge", "Ge", "Ge", "Ge", "Ge", "Ge", "Ge", "Ge", "Ge", "H", "H", "H", "H", "H", "H", "H", "H", "H", "H", "H", "H", "H", "H", "H", "H", "H", "H", "H", "H", "H", "H", "H", "H"], "positions": [[8.485, 5.657, 2.937], [0.0, 8.485, 2.937], [8.485, 0.0, 2.937], [0.0, 2.828, 2.937], [2.828, 5.657, 2.937], [5.657, 8.485, 2.937], [2.828, 0.0, 2.937], [5.657, 2.828, 2.937], [9.899, 4.243, 4.352], [1.414, 7.071, 4.352], [9.899, 9.899, 4.352], [1.414, 1.414, 4.352], [4.243, 4.243, 4.352], [7.071, 7.071, 4.352], [4.243, 9.899, 4.352], [7.071, 1.414, 4.352], [0.023, 5.634, 5.76], [2.851, 8.463, 5.762], [11.29, 0.024, 5.762], [2.806, 2.851, 5.76], [5.633, 5.68, 5.761], [8.463, 8.508, 5.76], [5.679, 11.291, 5.761], [8.509, 2.805, 5.761], [1.415, 4.243, 7.26], [4.242, 7.072, 7.263], [1.414, 9.9, 7.09], [4.242, 1.415, 7.091], [7.07, 4.242, 7.089], [9.899, 7.071, 7.089], [7.069, 9.899, 7.261], [9.897, 1.414, 7.264], [2.828, 5.657, 8.731], [5.656, 8.487, 8.73], [2.827, 0.001, 8.461], [5.657, 2.83, 8.46], [8.483, 5.658, 8.459], [0.0, 8.487, 8.459], [8.483, -0.001, 8.731], [11.312, 2.831, 8.728], [4.326, 4.158, 10.028], [7.154, 6.987, 10.028], [4.158, 9.986, 10.029], [6.986, 1.501, 10.028], [9.815, 4.331, 10.027], [1.33, 7.158, 10.028], [9.983, 9.815, 10.028], [1.496, 1.33, 10.027], [6.186, 5.126, 11.296], [9.016, 7.954, 11.295], [5.127, 0.532, 11.298], [7.955, 3.361, 11.294], [10.784, 6.189, 11.296], [2.299, 9.016, 11.298], [0.53, 10.783, 11.295], [3.358, 2.297, 11.294], [7.637, 4.808, 2.007], [9.334, 6.505, 2.007], [0.848, 9.334, 2.007], [10.465, 7.637, 2.007], [7.639, 10.467, 2.0], [9.331, 0.846, 2.0], [10.467, 1.982, 2.0], [0.846, 3.674, 2.0], [1.982, 4.811, 2.0], [3.674, 6.503, 2.0], [4.811, 7.639, 2.0], [6.503, 9.331, 2.0], [1.98, 10.465, 2.007], [3.677, 0.848, 2.007], [4.808, 1.98, 2.007], [6.505, 3.677, 2.007], [5.802, 5.512, 12.744], [8.632, 8.341, 12.743], [5.509, 0.148, 12.746], [8.336, 2.976, 12.743], [11.166, 5.804, 12.745], [2.681, 8.632, 12.747], [0.145, 11.168, 12.743], [2.974, 2.684, 12.742]], "held_atoms": [0, 1, 2, 3, 4, 5, 6, 7, 8, 9, 10, 11, 12, 13, 14, 15, 56, 57, 58, 59, 60, 61, 62, 63, 64, 65, 66, 67, 68, 69, 70, 71], "kicked_atoms": [48, 72], "direction_of_the_kick": [-0.14, 0.399, 0.906], "moves_of_over_0.2_Å_by_the_end_of_the_trial_at_7.703_eV": {"Ge 35": [-0.04, 0.17, 0.2], "Ge 36": [-0.21, 0.06, 0.25], "Ge 40": [0.17, 0.23, 0.25], "Ge 41": [-0.23, -0.1, 0.32], "Ge 43": [0.05, 0.18, 0.21], "Ge 44": [-0.15, -0.05, 0.2], "Ge 48": [-0.29, 1.61, 3.16], "Ge 51": [-0.03, 0.03, 0.4], "H 72": [-0.91, 2.18, 2.6], "H 73": [0.17, 0.08, 0.11], "H 75": [0.27, -0.32, 0.15]}}, "run_times": ["r²SCAN relaxation in VASP (80 atoms): 733 s on 32 vCPUs (Intel Xeon).", "single point in VASP (r²SCAN), 7 runs (78 to 80 atoms): 92 to 680 s each on 32 vCPUs (AMD EPYC, Intel Xeon).", "single points of a free atom or molecule in VASP, in several spin states (r²SCAN), 4 runs (2 atoms): 51 to 72 s each on 16 vCPUs (AMD EPYC, Intel Xeon).", "a leg of a r²SCAN trajectory in VASP, 9 runs (80 atoms): 1,052 to 4,923 s each on 32 vCPUs (AMD EPYC, Intel Xeon).", "single points in VASP (r²SCAN, r²SCAN+rVV10, PBEsol, RPBE), 2 runs (78 to 80 atoms): 230 to 2,042 s each on 32 vCPUs (AMD EPYC, Intel Xeon).", "single points of a free atom or molecule in VASP, in several spin states (r²SCAN, r²SCAN+rVV10, PBEsol, RPBE) (2 atoms): 85 s on 16 vCPUs (AMD EPYC).", "r²SCAN single point in VASP, with Bader's charges by critic2 (80 atoms): 249 s on 32 vCPUs (AMD EPYC).", "single points in VASP (r²SCAN, HSE06), 2 runs (78 to 80 atoms): 596 to 1,907 s each on 32 vCPUs (AMD EPYC, Intel Xeon).", "single points of a free atom or molecule in VASP, in several spin states (r²SCAN, HSE06) (2 atoms): 76 s on 16 vCPUs (AMD EPYC)."]}